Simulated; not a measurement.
{"formula": "BaCaAg4In2", "space_group": "R-3m", "property": "optical response and colour of a metal", "method": {"name": "r²SCAN", "program": "dft", "known_error": "In our tests on 21 metals, its reflectance near 633 nm missed the measured one by 4 percentage points in the median, but by 19 to 28 in copper, TiN and AuAl₂, and in an earlier test by 38 in VN."}, "notes": ["The spectrum is that of independent particles, without local fields or spin–orbit coupling. The free electrons' damping isn't calculated, but taken as 0.1 eV. The transitions between bands are smeared by 0.1 eV, and their lifetimes, which would smooth peaks and dips, are left out.", "A reflectance is a flat surface's at normal incidence, and the colour is that of its mirror reflection in daylight. They and ε are means over polarisations. The film is free-standing and has that mean ε, and the sunlight is AM1.5G. The sphere is far smaller than the wavelength, and a value for a range is a mean over photon energy. The dip is the lowest clear local minimum from 390 to 750 nm, and its place is only rough.", "r²SCAN puts the filled d bands of Ag too high, so any transitions from them begin too low, in a true metal by some tenths of an eV.", "The lowest plasmon is taken as the first energy at which ε₁ rises through zero with an ε₂ under 2, or under 5 if that zero is sharp. The strongest peak of energy loss can lie far higher. Over 8 eV ε₁ often grazes zero, so the plasmon can be many eV wide, and another zero could have counted. Its energy hasn't been tested against measurement."], "structure": {"cell": {"a": 4.807, "c": 31.232}, "sites": [["Ba", "3a", 0, 0, 0], ["Ca", "3b", 0, 0, 0.5], ["Ag", "6c", 0, 0, 0.1104], ["Ag", "6c", 0, 0, 0.405], ["In", "6c", 0, 0, 0.2413]], "relaxed_in": "r²SCAN", "starting_structure": "a calculated one from the Alexandria database"}, "values": {"unscreened_plasma_energy_of_free_electrons_eV": 4.93, "least_unscreened_plasma_energy_over_polarisations_eV": 2.75, "polarisation_of_plasmon_and_onset": "across c", "lowest_plasmon_eV": 8.22, "interband_onset_eV": null, "reflectance_percent": {"450 nm": 51, "550 nm": 60, "633 nm": 70, "650 nm": 70}, "permittivity_at_633_nm": {"ε1": -9.5, "ε2": 8.0}, "dip_in_reflectance": {"wavelength_nm": 400, "reflectance_percent": 35}, "interband_ε2": {"0.5 eV": 80, "0.75 eV": 35, "1 eV": 17, "1.25 eV": 15, "1.5 eV": 13, "2 eV": 7.1, "3 eV": 5.2, "5 eV": 4.2}, "plasmonic_quality_−ε1/ε2_at_633_nm": 1.2, "colour_CIELAB": {"L*": 82, "a*": 5, "b*": 11, "C*": 12}, "sunlight_absorbed_by_an_opaque_piece_percent": 33, "daylight_through_a_10_nm_film_percent": 49, "width_of_hyperbolic_range_eV": 0.0, "absorption_of_a_small_sphere_in_water_um2_per_um3": {"400 to 700 nm": 36, "700 to 1350 nm": 5.7}, "mean_interband_ε2_from_800_to_2500_nm": 27}, "ground_state": {"method": "r²SCAN", "program": "dft", "energy_above_hull_meV_per_atom": 77, "magnetic_order": "none"}, "notes_on_the_results": {"notes": ["The free electrons' plasma energy is 4.93 eV (5.7 across c and 2.7 along c). The plasmon is given for light polarised across c, where the crystal conducts best. With the transitions between bands, the lowest plasmon lies at 8.22 eV, where that polarisation's ε₁ rises through zero and ε₂, with the free electrons' part, is 1.2.", "Up to 8 eV, the mean ε₂ of the transitions between bands has a local peak of 6.8 at 3.6 eV. For light polarised across c, the ε₂ of the transitions between bands is already over 1 at 0.3 eV, the lowest energy that is looked at, so no onset is given. A clear window, in which it stays under 1 just above the plasmon, is looked for only where the plasmon lies under 5 eV.", "At 633 nm, by axis, ε is −13 + 6.4i across c and −2.9 + 11i along c. Depending on the polarisation, it reflects 80% across c and 50% along c, a contrast of 30 points.", "Between 0.5 and 5 eV, a small sphere of it in water absorbs with its most prominent peak at 2.84 eV, where its cross-section for each volume is 64 μm² per μm³ and ε is −3.1 + 3.7i for the polarisation that absorbs most. By 5 eV that cross-section has risen further, to 96. The sphere's plasmon needs ε₁ near −3.5 and a small ε₂.", "From 2.67 eV to 3.11 eV, ε₁ is negative for one polarisation and positive for another, and that is the widest of several such stretches. But to count as hyperbolic it has to be larger in size than ε₂ in both, and no such range is 0.05 eV wide. Within that stretch it comes nearest at 2.76 eV, where ε is −4.1 + 4.0i across c and 0.38 + 7.6i along c."]}, "run_times": {"this_property": ["r²SCAN single point with independent-particle optics (8 atoms, 392 k-points, 131 bands, k·p interpolation between the k-points): 83 s on 4 vCPUs (AMD EPYC)."]}}